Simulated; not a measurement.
{"formula": "Sc3TiIn4", "space_group": "P4/mmm", "property": "orbital make-up of the electronic states", "method": {"name": "r²SCAN, with Löwdin's projections of the states", "program": "our DFT code", "known_error": "In our tests on 61 crystals, our DFT code and VASP agreed within 0.05 eV on a centre and 1 point on a share nine times in ten, but another choice of orbitals often changes a share by 10 to 60% of itself, and typically moves a centre by 0.1 eV, or by 0.3 for an early metal's d and 0.7 for a metal's p."}, "notes": ["Our DFT code projects the states on free atoms' orbitals, made orthogonal by Löwdin's method, and our own script averages over energy, so counts and shares are approximate.", "A shell's centre is the mean energy of the middle 80% of its filled states, over all its element's atoms, and its marks are the means around their 10% and 90% points. Its count includes its share of the bonds, so a formally empty shell has one too.", "Energies are from the Fermi level, and states are counted down to −17 eV. A shell may have gaps between its marks, so its centre is a mean and needn't be a level. Weight in a distant band can pull a mark far out, and the centre too.", "Densities of states are of both spins, and are converged to about 5%, except beside narrow peaks and in dips. Those at the Fermi level are averaged over about 0.1 eV, so beside a steep edge they take in its tail.", "The rest of the states lies in shells that aren't named, such as most elements' outer s, or in no orbital, as between the atoms. Most metals' empty p shells aren't projected on, so their neighbours' counts and shares take in part of that weight.", "The d shell of Sc is wide enough to take in part of the neighbours' states, so its weight in the filled states and at the Fermi level can be too high.", "These states are calculated without spin–orbit coupling, which would split In 5p.", "The remaining notes are on the crystal's structure and ground state.", "r²SCAN can give a metal moments that are too large, or that the real one lacks, and can choose the wrong order."], "structure": {"cell": {"a": 3.132, "c": 17.513}, "sites": [["Sc", "1a", 0, 0, 0], ["Sc", "2g", 0, 0, 0.2542], ["Ti", "1b", 0, 0, 0.5], ["In", "2h", 0.5, 0.5, 0.1271], ["In", "2h", 0.5, 0.5, 0.3816]], "relaxed_in": "r²SCAN", "starting_structure": "a calculated one from the Alexandria database"}, "values": {"filled_shells": {"Sc 3d": {"electrons_per_atom": 1.9, "centre_eV": -1.42, "lower_mark_eV": -4.5, "upper_mark_eV": -0.2}, "Ti 3d": {"electrons_per_atom": 2.9, "centre_eV": -1.6, "lower_mark_eV": -4.0, "upper_mark_eV": -0.4}, "In 5s": {"electrons_per_atom": 1.1, "centre_eV": -6.05, "lower_mark_eV": -8.3, "upper_mark_eV": -2.9}, "In 5p": {"electrons_per_atom": 2.5, "centre_eV": -2.74, "lower_mark_eV": -6.6, "upper_mark_eV": -0.9}}, "states_at_the_fermi_level_per_eV_per_atom": 0.46, "mean_states_per_eV_per_atom_in_ranges_from_the_fermi_level": {"−1.5 to 0 eV": 0.64, "−0.3 to 0 eV": 0.48, "0 to 0.3 eV": 0.49, "0 to 1.5 eV": 0.87}, "shares_at_the_fermi_level_percent": {"Sc 3d": 56, "Ti 3d": 22, "In 5p": 14, "In 5s": 2, "the rest": 6}, "states_at_the_fermi_level_per_eV_per_atom_of_its_element": {"Sc 3d": 0.68, "Ti 3d": 0.82, "In 5s": 0.018, "In 5p": 0.13}}, "ground_state": {"method": "r²SCAN", "program": "our DFT code", "energy_above_hull_meV_per_atom": 10, "magnetic_order": "ferrimagnetic"}, "notes_on_the_results": {"notes": ["Within 1.5 eV of the Fermi level the density of states, per eV and atom and averaged over about 0.1 eV, is highest (1.33) at +0.90 eV. Within 1.5 eV of the Fermi level it is lowest (0.46) at +0.10 eV."]}, "run_times": {"this_property": ["Our DFT code, r²SCAN single point with density of states (8 atoms, 363 k-points, 1,764-point k-mesh for the density of states, spin-polarised): 1.8 min on 16 vCPUs (AMD EPYC)."]}}